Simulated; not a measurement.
{"formula": "Mg2ZrPt", "space_group": "Cmcm", "property": "electric field gradients and quadrupole couplings", "method": {"name": "r²SCAN", "program": "dft", "known_error": "These runs use's own PAW data, which differ from the ground state's."}, "notes": ["The gradients are for atoms at rest. Vzz is the tensor's principal value of largest size. A coupling is the size of eQVzz/h, for the isotope's tabulated quadrupole moment Q (Stone, IAEA, INDC(NDS)-0833, 2021).", "Spin–orbit coupling is left out, which can move the gradients at and beside Pt. In our tests it moved some heavy elements' by next to nothing, and Bi's in Bi₂Se₃ by over half.", "We haven't compared a gradient at Pt with measurement, so the known error doesn't cover it."], "caution": "Some of these results are doubtful; see the notes after them.", "values": {"sites": {"Mg": {"Vzz_1e21_V_per_m2": -1.54, "asymmetry": 0.62, "isotope": "25Mg", "quadrupole_coupling_size_MHz": 7.4, "highest_NQR_line_MHz": 2.09}, "Zr": {"Vzz_1e21_V_per_m2": 11.8, "asymmetry": 0.39, "isotope": "91Zr", "quadrupole_coupling_size_MHz": 50.1, "highest_NQR_line_MHz": 14.6}, "Pt": {"Vzz_1e21_V_per_m2": 5.41, "asymmetry": 0.86, "Vzz_axis": "along b (towards a neighbouring Zr)"}}}, "structure": {"cell": {"a": 4.214, "b": 9.167, "c": 8.225}, "sites": [["Mg", "8f", 0, 0.1501, 0.061], ["Zr", "4c", 0, 0.4546, 0.25], ["Pt", "4c", 0, 0.7613, 0.25]], "relaxed_in": "r²SCAN", "starting_structure": "a calculated one from the Alexandria database"}, "ground_state": {"method": "r²SCAN", "program": "dft", "energy_above_hull_meV_per_atom": 81, "magnetic_order": "none"}, "notes_on_the_results": {"notes": ["By Löwdin's projections in the DFT code, Pt's d orbitals hold 9.18 electrons, and dxy + dx²−y² − (dxz + dyz)/2 − dz² is +0.08, with z along the axis of Vzz. These counts move charge from anions to cations, so they compare only between sites with like neighbours, and to about 0.03 electron. A positive imbalance makes Vzz more positive, but uneven p orbitals, which aren't counted, often outweigh it.", "The gradient at Pt is what is left of large parts that cancel.", "At Mg and Zr, a coarser mesh of k-points may change the gradient by up to a quarter, or by 0.04 × 10²¹ V/m² where it is small.", "Where the asymmetry is near 1, Vzz's sign and axis say little.", "The remaining notes are on the crystal's structure and ground state.", "Started from a learned potential's guess instead, DFT relaxes the crystal into another form, with space group P6_3/mmc and 19.84 Å³ per atom, which is 8 meV per atom lower, and which the energy above the hull doesn't count."]}, "run_times": {"this_property": ["r²SCAN single point with electric field gradients (8 atoms, 2,400 k-points): 95 s on 4 vCPUs (Intel Xeon).", "r²SCAN single point with electric field gradients on a coarser k-mesh as a check (8 atoms, 1,176 k-points): 98 s on 4 vCPUs (Intel Xeon).", "r²SCAN single point (8 atoms, 576 k-points): 52 s on 4 vCPUs (Intel Xeon).", "Together these used 16 vCPU-minutes."]}}